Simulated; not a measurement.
{"formula": "Y11Co4Zn9", "space_group": "Cmmm", "property": "magnetic ground state among collinear orders", "method": {"name": "r²SCAN", "program": "dft", "known_error": "On metals of V to Ni other than oxides and halides in our tests, it told rightly whether a magnet has a net moment or is an antiferromagnet in 82 of 96, made strong magnets' net moments 14% too large on average, and gave moments to 13 of 22 that have no magnetic order. Its competing phases and elements may have used any of our builds. Put on one zero, their energies agreed within 0.13 meV per atom in nine of ten, but about one magnetic run in fifty ended in another state."}, "notes": ["The moments are spins alone, and a site's is that within a sphere whose radius is about 0.4 of its atom's shortest bond.", "A label such as Y1 counts that element's sites, in the structure's order.", "The polarisation is averaged over about 0.1 eV.", "Moments that are too large can reverse the polarisation's sign, as they do in iron.", "r²SCAN puts the magnetic metals Cr, Fe and Co too low in energy beside many of their compounds, so one that has been made can seem unstable, most of all where that element is among its competing phases.", "In our tests r²SCAN made most magnetic metals' net moments too large, a few by over half. A weak moment can be several times too large, and even a large one may not be real."], "caution": "Some of these results are doubtful; see the notes after them.", "values": {"magnetic_order": "ferromagnetic", "kind_of_order_is_decided_in_this_method": true, "net_moment_μB_per_formula_unit": 1.49, "magnetisation_T": 0.034, "site_moments_μB": {"Y1": -0.08, "Y2": -0.14, "Y3": -0.05, "Y4": -0.14, "Y5": -0.12, "Co": 1.38, "Zn1": -0.03, "Zn2": -0.03, "Zn3": -0.04}, "spin_polarisation_at_fermi_level_percent": 6, "list_of_orders": [{"order": "parallel spins", "energy_meV_per_magnetic_atom": 0}, {"order": "spins opposed in none of the Co–Co pairs at 3.58 Å, none at 3.72 Å, none at 3.78 Å and all at 7.26 Å", "energy_meV_per_magnetic_atom": 1.9}, {"order": "spins opposed in none of the Co–Co pairs at 3.58 Å, none at 3.72 Å, none at 3.78 Å and half at 7.26 Å", "energy_meV_per_magnetic_atom": 7.1}, {"order": "spins opposed in none of the Co–Co pairs at 3.58 Å, all at 3.72 Å, none at 3.78 Å and all at 7.26 Å", "energy_meV_per_magnetic_atom": 35}, {"order": "spins opposed in all of the Co–Co pairs at 3.58 Å, none at 3.72 Å, none at 3.78 Å and all at 7.26 Å", "energy_meV_per_magnetic_atom": 125}]}, "structure": {"cell": {"a": 13.742, "b": 20.59, "c": 3.583}, "sites": [["Y", "2a", 0, 0, 0], ["Y", "4g", 0.2865, 0, 0], ["Y", "4i", 0, 0.1684, 0], ["Y", "4i", 0, 0.3619, 0], ["Y", "8p", 0.2494, 0.1672, 0], ["Co", "8q", 0.1374, 0.4096, 0.5], ["Zn", "2c", 0.5, 0, 0.5], ["Zn", "8q", 0.1056, 0.2631, 0.5], ["Zn", "8q", 0.14, 0.0739, 0.5]], "relaxed_in": "r²SCAN", "starting_structure": "a calculated one from the Alexandria database"}, "ground_state": {"method": "r²SCAN", "program": "dft", "energy_above_hull_meV_per_atom": 42}, "notes_on_the_results": {"notes": ["By their coarse meshes of k-points, the list's energies can be several meV off.", "This is the lowest state found from 19 collinear starts. The list's distances and energies, per Co, are from rougher runs with fewer k-points, on the structure relaxed from parallel spins. With the full k-points, and relaxed only where that promised a gain, the best other state lies 5.5 meV per Co higher. The list leaves out further states, from +39 up."]}}